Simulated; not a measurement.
{"title": "The residual resistivity of CoSi2 (fluorite) with Sn on sites of Si, 5.8 for each 100 of all its sites, which is 9% of its Si sites", "composition, at.%": {"Co": 33.3, "Si": 60.9, "Sn": 5.8}, "the perfect crystal": "CoSi2 (fluorite), Fm-3m (225)", "series": ["The residual resistivity of CoSi2 (fluorite) with Sn on sites of Si", "The residual resistivity of CoSi2 (fluorite) with defects, about 6 for each 100 of all the crystal's sites", "The residual resistivity of silicides with Sn on sites of Si, about 6 for each 100 of all the crystal's sites"], "method": "The Kubo–Greenwood formula, summed by our own script on the levels and velocities of plane-wave PAW DFT in VASP 6.6.1, in r²SCAN, PBEsol and LDA, all on structures that PBEsol relaxed at 400 eV on 2×2×2 k-points. Each method has one self-consistent run on each cell, on 8 other inequivalent k-points, at 400 eV, with a Gaussian smearing of 0.1 eV and the PBE PAW datasets Si, Co and Sn. These cells have no spin, since PBEsol, begun with parallel moments, had kept none over 0.15 μB by the end of its relaxation, though its iterations can lose weak ones. A periodic cell conducts perfectly by itself, so each one's conductivity, as a mean over directions, was summed with an added scattering rate η of 0.1 to 0.5 eV (a Lorentzian's half width), and fitted to 1/(ρ + aη) + cη. The result is the cells' mean ρ, and the extrapolation is our own. The atoms are at rest, so it leaves out phonons, as well as grain boundaries, surfaces, spin–orbit coupling and localisation beyond the cell.", "structures found by": "Three supercells of different shapes each had 69 Co and 138 Si sites. In each, 12 random Si atoms were replaced by Sn. Each cell was shaken and relaxed on the learned potential PET-MAD, and PBEsol then relaxed its atoms and its cell. The disorder is frozen in, and wasn't annealed. We didn't calculate whether the crystal would hold so much, or would hold it in this form, so a real film may instead have other defects, clusters or a second phase.", "our tests": "We compared about 680 of our results with about 3 defects for each 100 sites, in PBEsol, with the dilute limit by another method and program, which they needn't match exactly. In hosts with ample carriers, about 530 defects with no spin gave a median of 0.99 times that limit, with four fifths between 0.78 and 1.22 times, and all between 0.3 and 2.5. Another 70 weak scatterers, whose limit is under 5 µΩ·cm, gave 0.8 to 2.3 times, and 34 that were run with spin 0.2 to 1.9. In semimetals and other hosts with few carriers, 46 gave 0.1 to 3.3 times. That leaves out the cases that we call unresolved and ten whose guests lay in another place, and no larger amount was compared. The functionals share these errors, so their spread is no bound on them.", "lab check": "This method narrowly passed its lab check on crystals. r²SCAN (or PBEsol, for three with moments) was off by a factor of 1.32 on average, where our limit for passing is 1.35, against the measured residual resistivities of 21 crystals with 2 to 26% of vacancies or solutes. It gave 0.6 to 1.3 times the measured value, but 3.5 times for one nitride whose perfect crystal is unstable. It put in the right order all ten pairs that differ only in amount, and whose measured values differ by over 20%. None had interstitials or exchanged atoms, and none was of NiAl, TiN, Ru, Mo, Rh or Ir.", "doubts": ["Some of these results are doubtful; see the notes after them."], "results": {"r²SCAN": {"the residual resistivity, in µΩ·cm": 8.5, "the same from each cell alone, µΩ·cm": [8.3, 9.8, 7.4], "the same from η of 0.2 to 0.6 eV, µΩ·cm": 10.4, "the same for the perfect crystal, which should give zero, µΩ·cm": 0.3, "states at the Fermi level, per eV and atom": 0.32, "the perfect crystal's states there": 0.31}, "PBEsol": {"the residual resistivity, in µΩ·cm": 8.4, "the same from each cell alone, µΩ·cm": [8.0, 9.8, 7.2], "the same from η of 0.2 to 0.6 eV, µΩ·cm": 10.3, "the same for the perfect crystal, which should give zero, µΩ·cm": 0.4, "states at the Fermi level, per eV and atom": 0.34, "the perfect crystal's states there": 0.34}, "LDA": {"the residual resistivity, in µΩ·cm": 8.3, "the same from each cell alone, µΩ·cm": [7.9, 9.8, 7.2], "the same from η of 0.2 to 0.6 eV, µΩ·cm": 10.2, "the same for the perfect crystal, which should give zero, µΩ·cm": 0.4, "states at the Fermi level, per eV and atom": 0.34, "the perfect crystal's states there": 0.34}}, "the methods' range, as % of their mean": 2, "the resistivity over the number of defects for each 100 of all the sites, µΩ·cm": {"r²SCAN": 1.5, "PBEsol": 1.4, "LDA": 1.4}, "each element's rough share of the states at the Fermi level within the atoms' spheres, in r²SCAN, %": {"Co": 76, "Si": 19, "Sn": 5}, "the relaxed cells, in PBEsol": {"density, g/cm³": 5.54, "the perfect crystal's density, g/cm³": 5.09, "swelling over the perfect crystal with as many sites, % by volume (unsure by 0.5 points or more)": 4.6, "the largest principal strain of any cell against the perfect crystal, at equal volumes, % (unsure by up to 2 points)": 0.4, "rms move of the atoms from their sites, Å": 0.09, "shortest and typical distance from an atom of the first element to the nearest of the second, Å": {"Sn–Sn": [2.8, 3.74], "Sn–Co": [2.38, 2.43], "Sn–Si": [2.67, 2.72], "Co–Co": [3.47, 3.68], "Co–Si": [2.2, 2.27], "Si–Si": [2.55, 2.62]}}, "the first cell": {"vectors, Å": [[5.392, -8.117, 8.127], [-10.763, -8.093, -2.699], [8.061, -8.082, -10.783]], "atoms, Å": [["Si", 1.31, -14.9, -9.37], ["Si", 4.02, -12.12, -6.7], ["Si", 4.02, -12.13, -9.32], ["Si", 6.66, -9.4, -6.68], ["Si", 6.74, -9.38, -9.36], ["Si", -1.36, -14.92, -9.41], ["Si", 1.35, -17.54, -6.7], ["Si", 4.03, -14.81, -4.01], ["Si", 4.02, -14.84, -6.71], ["Si", 6.68, -12.08, -4.0], ["Si", 6.67, -12.12, -6.69], ["Si", -1.35, -17.53, -6.71], ["Si", -1.35, -17.53, -9.37], ["Si", 1.38, -14.87, -6.68], ["Si", 4.04, -17.54, -4.03], ["Si", 6.74, -14.8, -1.37], ["Si", 6.72, -14.83, -4.0], ["Si", 9.4, -12.14, -1.36], ["Si", 9.42, -12.12, -3.98], ["Si", 1.35, -17.52, -4.05], ["Si", 6.78, -17.55, -1.33], ["Si", 3.99, -6.74, -6.75], ["Si", 9.44, -14.85, -1.32], ["Si", 1.35, -20.26, -4.11], ["Si", 4.05, -17.45, -1.41], ["Si", 1.44, -9.43, -6.73], ["Si", -1.35, -14.88, -6.71], ["Si", 1.4, -12.19, -4.01], ["Si", 1.38, -12.17, -6.71], ["Si", 4.03, -9.43, -4.04], ["Si", 4.04, -9.44, -6.73], ["Si", -4.04, -14.85, -6.72], ["Si", -4.04, -14.93, -9.42], ["Si", -1.31, -12.24, -6.64], ["Si", 1.36, -14.85, -4.05], ["Si", 4.05, -12.14, -1.36], ["Si", 4.05, -12.15, -4.04], ["Si", 6.73, -9.44, -1.36], ["Si", 6.72, -9.45, -4.03], ["Si", -1.34, -14.85, -4.05], ["Si", 1.34, -17.48, -1.38], ["Si", 4.04, -14.82, 1.32], ["Si", 4.08, -14.85, -1.37], ["Si", 6.7, -12.18, 1.24], ["Si", 6.75, -12.15, -1.36], ["Si", -1.34, -17.49, -1.47], ["Si", -1.38, -17.5, -4.09], ["Si", 1.37, -14.83, -1.39], ["Si", 6.78, -14.87, 1.34], ["Si", -6.64, -12.26, -6.68], ["Si", 9.33, -12.18, 1.33], ["Si", -4.06, -9.39, -6.73], ["Si", -4.03, -12.18, -6.67], ["Si", -1.33, -9.47, -3.97], ["Si", 1.35, -6.82, -4.04], ["Si", -1.34, -12.17, -4.03], ["Si", 1.41, -9.44, -1.44], ["Si", 1.38, -9.47, -4.04], ["Si", 4.11, -6.75, -1.35], ["Si", 4.01, -6.81, -4.0], ["Si", -4.01, -12.17, -4.02], ["Si", -1.37, -14.84, -1.38], ["Si", 1.42, -12.24, 1.23], ["Si", 1.4, -12.19, -1.42], ["Si", 4.15, -9.42, 1.3], ["Si", 4.06, -9.46, -1.37], ["Si", -4.06, -14.87, -1.4], ["Si", -4.04, -14.85, -4.07], ["Si", -1.37, -12.2, -1.45], ["Si", 1.38, -14.87, 1.29], ["Si", 4.1, -12.18, 4.09], ["Si", 4.1, -12.18, 1.3], ["Si", 6.64, -9.36, 4.08], ["Si", 6.72, -9.42, 1.28], ["Si", -1.41, -14.86, 1.31], ["Si", -6.74, -9.42, -3.99], ["Si", -4.04, -9.53, -4.02], ["Si", -1.32, -6.86, -1.3], ["Si", -1.24, -6.77, -4.06], ["Si", 1.35, -4.06, -1.32], ["Si", -4.05, -12.13, -1.35], ["Si", -1.47, -9.37, 1.41], ["Si", -1.36, -9.45, -1.35], ["Si", 1.38, -6.76, 1.28], ["Si", 1.33, -6.77, -1.34], ["Si", -6.63, -12.12, -1.37], ["Si", -6.73, -12.15, -4.01], ["Si", -4.04, -9.49, -1.32], ["Si", 1.34, -9.4, 4.17], ["Si", 4.14, -6.78, 4.1], ["Si", 4.1, -6.76, 1.32], ["Si", -4.13, -12.16, 1.38], ["Si", -1.42, -14.88, 4.1], ["Si", 4.05, -9.44, 6.86], ["Si", 4.08, -9.43, 4.09], ["Si", -4.07, -14.83, 4.12], ["Si", -4.05, -14.83, 1.38], ["Si", -1.46, -12.13, 4.15], ["Si", -9.42, -9.4, -4.0], ["Si", -6.77, -6.77, -1.29], ["Si", -6.76, -9.49, -1.28], ["Si", 4.01, -14.85, -9.38], ["Si", -4.07, -6.84, -1.21], ["Si", 6.64, -12.12, -9.37], ["Si", -1.26, -3.98, -1.27], ["Si", -9.44, -9.38, -1.32], ["Si", -4.08, -9.45, 1.38], ["Si", 6.62, -14.79, -6.66], ["Si", -1.4, -6.74, 1.38], ["Si", 9.36, -12.02, -6.58], ["Si", 1.34, -17.54, -9.39], ["Si", 4.01, -20.25, -6.68], ["Si", 6.7, -17.44, -4.0], ["Si", -1.43, -9.41, 4.1], ["Si", 9.4, -14.82, -3.94], ["Si", 1.34, -20.23, -6.71], ["Si", -6.71, -12.13, 1.41], ["Si", 3.99, -17.49, -6.66], ["Si", 6.66, -20.27, -3.98], ["Si", 4.0, -9.4, -9.4], ["Si", 9.43, -17.47, -3.95], ["Si", 12.04, -14.87, -1.33], ["Si", 12.12, -14.84, -3.98], ["Si", 4.02, -20.24, -4.07], ["Si", -1.3, -14.88, -12.13], ["Si", 1.41, -12.13, -9.39], ["Co", -0.02, -16.23, -10.73], ["Co", 2.6, -13.57, -10.68], ["Co", 5.42, -10.68, -10.65], ["Co", 0.02, -18.87, -8.03], ["Co", 2.69, -16.2, -8.04], ["Co", 5.35, -13.48, -8.04], ["Co", 7.98, -10.71, -7.95], ["Co", 2.69, -18.88, -5.36], ["Co", 5.34, -16.14, -5.33], ["Co", 7.99, -13.4, -5.28], ["Co", 5.45, -18.82, -2.72], ["Co", 8.08, -16.17, -2.65], ["Co", 10.76, -13.49, -2.68], ["Co", -2.7, -13.63, -10.91], ["Co", -2.7, -16.19, -8.04], ["Co", 0.06, -13.57, -7.98], ["Co", 2.68, -10.78, -8.06], ["Co", 5.34, -8.07, -8.07], ["Co", 0.01, -16.19, -5.38], ["Co", 2.72, -13.5, -5.37], ["Co", 5.34, -10.77, -5.37], ["Co", -0.06, -18.82, -2.81], ["Co", 2.7, -16.18, -2.72], ["Co", 5.38, -13.47, -2.69], ["Co", 8.06, -10.78, -2.69], ["Co", 5.49, -16.14, -0.07], ["Co", 8.09, -13.52, -0.02], ["Co", -5.46, -13.6, -8.03], ["Co", -2.82, -10.74, -8.06], ["Co", -2.69, -13.52, -5.38], ["Co", 0.1, -10.89, -5.29], ["Co", 2.69, -8.1, -5.38], ["Co", -2.71, -16.16, -2.74], ["Co", 0.01, -13.53, -2.72], ["Co", 2.74, -10.81, -2.71], ["Co", 5.4, -8.12, -2.7], ["Co", 0.04, -16.12, -0.08], ["Co", 2.74, -13.52, -0.05], ["Co", 5.4, -10.8, -0.05], ["Co", 5.38, -13.59, 2.63], ["Co", 8.04, -10.77, 2.49], ["Co", -5.34, -10.86, -5.32], ["Co", -2.66, -8.1, -5.4], ["Co", -5.35, -13.48, -2.72], ["Co", -2.7, -10.81, -2.69], ["Co", 0.02, -8.12, -2.69], ["Co", 2.73, -5.47, -2.61], ["Co", -2.8, -13.56, -0.08], ["Co", 0.03, -10.84, -0.21], ["Co", 2.78, -8.05, -0.07], ["Co", -2.78, -16.14, 2.78], ["Co", -0.07, -13.61, 2.65], ["Co", 2.92, -10.8, 2.68], ["Co", 5.4, -8.09, 2.68], ["Co", 5.36, -10.72, 5.52], ["Co", -8.04, -10.74, -2.74], ["Co", -5.47, -8.18, -2.57], ["Co", -2.45, -5.44, -2.59], ["Co", -5.38, -10.8, 0.04], ["Co", -2.72, -8.14, 0.03], ["Co", -0.08, -5.47, -0.01], ["Co", -5.38, -13.5, 2.77], ["Co", -2.8, -10.74, 2.8], ["Co", -0.16, -8.08, 2.74], ["Co", 2.92, -5.41, 2.71], ["Co", -2.69, -13.53, 5.46], ["Co", -0.13, -10.68, 5.44], ["Co", 2.78, -8.15, 5.5], ["Co", -2.7, -16.15, -13.44], ["Sn", 1.24, -20.29, -1.37], ["Sn", -1.3, -12.15, -9.43], ["Sn", -1.25, -9.48, -6.76], ["Sn", 1.39, -4.03, -4.08], ["Sn", -1.36, -17.58, 1.35], ["Sn", -4.04, -6.8, -3.95], ["Sn", -1.39, -12.1, 1.32], ["Sn", 1.34, -9.47, 1.36], ["Sn", -4.04, -4.04, -1.26], ["Sn", 1.35, -12.09, 4.0], ["Sn", 1.34, -4.04, 1.43], ["Sn", 1.36, -6.69, 4.08]]}, "notes_on_the_results": {"doubts": ["In r²SCAN, PBEsol and LDA a higher range of η moves the value by over 20%."]}, "run_times": ["relaxations with the learned potential PET-MAD, and not DFT, 4 runs (207 atoms): 21 to 48 s each on 4 vCPUs (AMD EPYC, Intel Xeon).", "PBEsol test for moments, in VASP, 4 runs (207 atoms): 1,021 to 2,336 s each on 32 vCPUs (AMD EPYC).", "PBEsol relaxation, in VASP, 4 runs (207 atoms): 724 to 2,758 s each on 32 vCPUs (AMD EPYC, Intel Xeon).", "r²SCAN single point with optical matrix elements, in VASP, 6 runs (207 atoms): 1,661 to 5,966 s each on 32 vCPUs (AMD EPYC, Intel Xeon).", "PBEsol single point with optical matrix elements, in VASP, 6 runs (207 atoms): 1,045 to 2,682 s each on 32 vCPUs (AMD EPYC, Intel Xeon).", "LDA single point with optical matrix elements, in VASP, 6 runs (207 atoms): 1,240 to 2,213 s each on 32 vCPUs (AMD EPYC, Intel Xeon)."]}